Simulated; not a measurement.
{"formula": "Mn4GeS8", "space_group": "F222", "property": "effective masses", "method": {"name": "r²SCAN without spin–orbit coupling or phonons, as the bare bands' conductivity masses, averaged over each edge's carriers at 300 K", "program": "The DFT code and BoltzTraP2 26.3.1", "known_error": "We have no test on magnets, whose masses depend strongly on the functional."}, "notes": ["The layers lie in the ab plane.", "A carrier's mass is the harmonic mean over directions.", "The distance to the next band is the least at one k-point, among the states within 0.1 eV of the edge.", "The moments are held in their order, which a real crystal may have lost at 300 K. Another order, even of nearly the same energy, can halve or double a heavy mass.", "Coordinates of k are in the reciprocal axes of the conventional cell.", "The remaining notes are on the crystal's structure and ground state.", "r²SCAN can choose the wrong magnetic order, or give one to a crystal that really has none."], "caution": "Some of these results are doubtful; see the notes after them.", "structure": {"cell": {"a": 9.42, "b": 9.617, "c": 11.587}, "sites": [["Mn", "16k", 0.1182, 0.1212, 0.4093], ["Ge", "4a", 0, 0, 0], ["S", "16k", 0.1193, 0.1158, 0.6203], ["S", "16k", 0.1301, 0.1302, 0.1239]], "relaxed_in": "r²SCAN", "starting_structure": "a calculated one, made by putting other elements into a structure from the Materials Project or the Crystallography Open Database and relaxing it with the learned potential PET-OMat"}, "values": {"electron_mass_mₑ": 0.88, "electron_masses_by_direction_mₑ": {"along a": 0.62, "along b": 0.78, "along c": 1.9}, "electron_mass_within_layers_mₑ": 0.7, "electron_density_of_states_mass_mₑ": 1.5, "effective_density_of_conduction_states_at_300_K_per_cm3": 4.6e+19, "conduction_bottom_at": "near k = (0, 0.99, 0.53)", "distance_to_the_next_conduction_band_of_its_spin_eV": 0.03, "hole_mass_mₑ": 2.0, "hole_masses_by_direction_mₑ": {"along c": 1.0, "along a": 3.5, "along b": 4.2}, "hole_mass_within_layers_mₑ": 3.9, "hole_density_of_states_mass_mₑ": 4.2, "effective_density_of_valence_states_at_300_K_per_cm3": 2.1e+20, "valence_top_at": "near k = (0, 0.44, 0.15)", "distance_to_the_next_valence_band_of_its_spin_eV": 0.51}, "ground_state": {"method": "r²SCAN", "program": "dft", "energy_above_hull_meV_per_atom": 67, "magnetic_order": "antiferromagnetic"}, "notes_on_the_results": {"notes": ["The valence band comes within 0.02 eV of its top at a point near k = (0, 0.5, 0.17) too.", "The gap of these bands, 0.26 eV, is well under HSE06's, 1.02, but HSE06 can overstate the gaps of such compounds, so either may be the nearer.", "The real crystal may be a metal, without these band edges.", "The remaining notes are on the crystal's structure and ground state.", "The crystal's relaxation began in space group F-43m with 13 atoms in the primitive cell, and didn't keep that symmetry.", "Against the structure on which the magnetic orders were first compared, the lowest one's relaxation strains the crystal by up to 15.0% and shifts atoms by up to 0.25 Å.", "Calculated moments can open a gap as narrow as this crystal's in one that is really a metal, as r²SCAN's do in TaSe₂, though a real gap may also be wider."]}, "run_times": {"this_property": ["r²SCAN single point with band energies, 7 runs (13 atoms, 144 k-points, spin-polarised): from 14 s (bands at 2 k-points) to 71 s (bands at 320 k-points) on 16 vCPUs (AMD EPYC), summing to 4.8 min.", "BoltzTraP2, band interpolation and Boltzmann transport (13 atoms, 8 bands, 623 irreducible k-points): 40 s on 4 vCPUs (AMD EPYC).", "Together these used 80 vCPU-minutes."]}}